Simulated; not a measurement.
{"series": "added H (1/2 for each (1×1) cell), on bare (0001) faces of the class: layered", "what_changes": "the material, and with it the slab's cell and thickness", "about": "These values are gathered from the members' own records, and the series may have further members that aren't given here. A pair of members is compared in the methods that have both. The methods disagree on it if two put it in opposite orders, each by more than any stated margin, and it's otherwise too close to tell if one is within that margin. Signs are counted likewise. A percentage is null where the mean size is within the margin. Agreement between methods doesn't show that they're right.", "quantities": [{"quantity": "the mean energy of 1/2 H₂(g) → H(surface), in eV", "methods_and_checks": ["r²SCAN+rVV10, on the lowest structures that a search on learned potentials and DFT's relaxations found. A mean or a change counts from the starting surface. RPBE, rev-vdW-DF2 and HSE06 are single points on the r²SCAN+rVV10 structures and lattice, and of those only rev-vdW-DF2 has dispersion. The cell keeps the untreated lattice, so a modified layer can be strained. Energies have no zero-point, thermal or spin–orbit terms, and none is a barrier. These values haven't been checked against measurements."], "members": [{"member": "a monolayer of MoS₂, at 5.7 per nm²", "note": "Back bonds broken in the cell: 7. Added atoms that lie beneath a neighbour: 0. New bonds among the surface's own atoms: 1 S–S. DFT also reached a lower structure, which doesn't count, as H₂S had come off it. The lowest that doesn't count lies 0.70 eV a cell below this one (8% of the first reaction's size). Its own record lists a doubt.", "r²SCAN+rVV10": 1.06, "RPBE": 1.11, "rev-vdW-DF2": 1.06, "HSE06": 1.07}, {"member": "a monolayer of WS₂, at 5.7 per nm²", "note": "Back bonds broken in the cell: 7. Added atoms that lie beneath a neighbour: 0. New bonds among the surface's own atoms: 1 S–S.", "r²SCAN+rVV10": 1.16, "RPBE": 1.18, "rev-vdW-DF2": 1.13, "HSE06": 1.2}], "agreement": {"margin": 0.03, "all methods": {"on_each_member's_sign": {"agree": 2, "disagree": 0}, "on_each_pair's_order": {"agree": 1, "disagree": 0}}, "RPBE against r²SCAN+rVV10": {"on_each_member's_sign": {"agree": 2, "disagree": 0}, "on_each_pair's_order": {"agree": 1, "disagree": 0}, "mean_difference": 0.035, "mean_absolute_difference_as_percent_of_the_mean_size": 3.2, "mean_absolute_difference_in_changes_between_members_as_percent_of_their_mean_size": 30.0}, "rev-vdW-DF2 against r²SCAN+rVV10": {"on_each_member's_sign": {"agree": 2, "disagree": 0}, "on_each_pair's_order": {"agree": 1, "disagree": 0}, "mean_difference": -0.015, "mean_absolute_difference_as_percent_of_the_mean_size": 1.4, "mean_absolute_difference_in_changes_between_members_as_percent_of_their_mean_size": 30.0}, "HSE06 against r²SCAN+rVV10": {"on_each_member's_sign": {"agree": 2, "disagree": 0}, "on_each_pair's_order": {"agree": 1, "disagree": 0}, "mean_difference": 0.025, "mean_absolute_difference_as_percent_of_the_mean_size": 2.3, "mean_absolute_difference_in_changes_between_members_as_percent_of_their_mean_size": 30.0}}}, {"quantity": "the rise of the vacuum level over the slab's inside, in eV", "methods_and_checks": ["r²SCAN+rVV10, on the lowest structures that a search on learned potentials and DFT's relaxations found. A mean or a change counts from the starting surface. RPBE, rev-vdW-DF2 and HSE06 are single points on the r²SCAN+rVV10 structures and lattice, and of those only rev-vdW-DF2 has dispersion. The cell keeps the untreated lattice, so a modified layer can be strained. Energies have no zero-point, thermal or spin–orbit terms, and none is a barrier. These values haven't been checked against measurements. A rebuilt layer's shift of levels depends on the structure that its search ended in, which all the methods share. In 76 such layers a second search moved it by a mean 22% (0.24 eV) in r²SCAN+rVV10, and by up to 2 eV, with a change of sign. It moved 78 plain overlayers' shifts by a mean 4%, and seven of those by 0.05 to 0.5 eV."], "members": [{"member": "a monolayer of MoS₂, at 5.7 per nm²", "note": "Its own record lists a doubt.", "r²SCAN+rVV10": -0.38, "RPBE": -0.32, "rev-vdW-DF2": -0.35, "HSE06": -0.41}, {"member": "a monolayer of WS₂, at 5.7 per nm²", "r²SCAN+rVV10": -0.3, "RPBE": -0.24, "rev-vdW-DF2": -0.28, "HSE06": -0.33}], "agreement": {"margin": 0.03, "all methods": {"on_each_member's_sign": {"agree": 2, "disagree": 0}, "on_each_pair's_order": {"agree": 1, "disagree": 0}}, "RPBE against r²SCAN+rVV10": {"on_each_member's_sign": {"agree": 2, "disagree": 0}, "on_each_pair's_order": {"agree": 1, "disagree": 0}, "mean_difference": 0.06, "mean_absolute_difference_as_percent_of_the_mean_size": 17.6, "mean_absolute_difference_in_changes_between_members_as_percent_of_their_mean_size": 0.0}, "rev-vdW-DF2 against r²SCAN+rVV10": {"on_each_member's_sign": {"agree": 2, "disagree": 0}, "on_each_pair's_order": {"agree": 1, "disagree": 0}, "mean_difference": 0.025, "mean_absolute_difference_as_percent_of_the_mean_size": 7.4, "mean_absolute_difference_in_changes_between_members_as_percent_of_their_mean_size": 12.5}, "HSE06 against r²SCAN+rVV10": {"on_each_member's_sign": {"agree": 2, "disagree": 0}, "on_each_pair's_order": {"agree": 1, "disagree": 0}, "mean_difference": -0.03, "mean_absolute_difference_as_percent_of_the_mean_size": 8.8, "mean_absolute_difference_in_changes_between_members_as_percent_of_their_mean_size": 0.0}}}]}